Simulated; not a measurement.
{"formula": "Ba2BiNpO6", "space_group": "C2/m", "property": "relaxed structure and formation energy", "method": {"name": "r²SCAN", "program": "dft", "known_error": "On compounds of Pa to Cm in our tests, with or without rVV10, it missed over 50 measured formation enthalpies by 0.07 to 0.08 eV per atom and 147 volumes by 2.2% on average."}, "notes": ["A learned potential took the relaxation's first steps, and DFT finished it. No distortion of lower symmetry was looked for, except any that an order of spins or orbitals brings, so the crystal may be unstable against one.", "The values with spin–orbit coupling rest on a further run, with no atom moved and the spins started along c. All the others leave it out. With Pa to Cm we haven't tested the coupling's effect on the formation energy against measurement, and it can differ much between functionals and between programs.", "The hull is built from a list of measured and predicted phases of these elements, in the same method. Most of those were relaxed by a learned potential and then loosely by DFT, which in a few left the potential's cell as it was.", "In our tests the cohesive energies of Th to Cm missed by up to 1 eV per atom.", "Without spin–orbit coupling, which lowers free atoms of Tl, Pb, Bi and Po, the cohesive energy is too high.", "A label such as O1 counts that element's sites, in the structure's order.", "Our list of phases has no other structure of this formula, so none was compared.", "A partly filled 5f shell has several states in r²SCAN, and a calculation can end in one that is up to 0.1 eV per atom above the lowest, with another gap and another ranking of the magnetic orders.", "The moments on neptunium are the spins alone, without the orbital moment, which opposes the spin and is usually as large or larger. The real moments on neptunium, and their order, may be quite different, or they may vanish.", "Neptunium has no stable isotope, so this crystal is radioactive.", "Its gap is called direct or indirect in the zone of the magnetic cell, which is twice as large as the crystal's primitive cell and folds its bands. r²SCAN puts the filled 5f levels of neptunium too high and the empty ones too low, so the real gap may be much wider than r²SCAN's, as it was by 1.5 to 2 eV in our tests of three dioxides.", "Its two gaps alone don't show whether spin–orbit coupling has inverted the bands.", "With spin–orbit coupling a gap in r²SCAN is usually too narrow, unless the bands are inverted, so it needn't be nearer the real one than the gap without.", "r²SCAN can choose the wrong magnetic order, or give one to a crystal that really has none."], "structure": {"cell": {"a": 10.776, "b": 6.193, "c": 6.281, "beta": 125.68}, "sites": [["Ba", "4i", 0.2507, 0, 0.7405], ["Bi", "2a", 0, 0, 0], ["Np", "2d", 0, 0.5, 0.5], ["O", "4i", 0.2628, 0, 0.1805], ["O", "8j", 0.0482, 0.2603, 0.31]], "relaxed_in": "r²SCAN", "before_relaxation": {"source": "a calculated one, made by putting other elements into a structure from the Materials Project or the Crystallography Open Database and relaxing it with the learned potential PET-OMat", "space_group": "C2/m", "cell": {"a": 10.851, "b": 6.271, "c": 6.327, "beta": 125.53}, "sites": [["Ba", "4i", 0.2495, 0, 0.7391], ["Bi", "2a", 0, 0, 0], ["Np", "2d", 0, 0.5, 0.5], ["O", "4i", 0.2641, 0, 0.1827], ["O", "8j", 0.046, 0.2604, 0.3095]]}}, "values": {"formation_energy_eV_per_atom": -2.792, "energy_above_hull_meV_per_atom": 28, "cohesive_energy_eV_per_atom": 5.57, "band_gap_eV": 1.16, "gap_is_direct": false, "least_direct_gap_eV": 1.2, "density_g_per_cm3": 7.96, "volume_Å3_per_atom": 17.03, "magnetic_order": "antiferromagnetic", "kind_of_order_is_decided_in_this_method": true, "net_moment_μB_per_formula_unit": 0.0, "formation_energy_with_spin_orbit_eV_per_atom": -2.757, "band_gap_with_spin_orbit_eV": 0.69, "dimensions_of_bonding": 3, "is_polar": false, "nearest_neighbours_Å": {"Np–O": 2.14, "Bi–O": 2.34, "Ba–O": 2.69}, "neighbours": {"Ba": "11 O (5 at 2.69 to 2.79 and 6 at 3.15 to 3.45 Å) [1 more O at 3.60 Å]", "Bi": "6 O (4 at 2.34 and 2 at 2.36 Å) [BiO₆ octahedron]", "Np": "6 O (2 at 2.14 and 4 at 2.15 Å) [NpO₆ octahedron]", "O1": "1 Np at 2.14 Å, 1 Bi at 2.36 Å and 3 Ba (1 at 2.69 and 2 at 3.15 Å)", "O2": "1 Np at 2.15 Å, 1 Bi at 2.34 Å and 4 Ba (2 at 2.79 and 2 at 3.45 Å)"}, "shortest_distances_of_other_pairs_Å": {"Ba–Np": 3.77, "Ba–Bi": 3.78}, "lowest_mixture_of_other_formulas": [{"formula": "Ba2NpO5", "space_group": "C2/c", "share_of_atoms": 0.533, "formation_energy_eV_per_atom": -3.254, "structure_is_from": "Alexandria"}, {"formula": "BaBi2O4", "space_group": "C2/m", "share_of_atoms": 0.233, "formation_energy_eV_per_atom": -1.831, "structure_is_by_analogy": true}, {"formula": "BaNpO4", "space_group": "Pbcm", "share_of_atoms": 0.2, "formation_energy_eV_per_atom": -3.286, "structure_is_from": "the Materials Project"}, {"formula": "Bi", "share_of_atoms": 0.033}], "energy_above_that_mixture_meV_per_atom": 28}, "notes_on_the_results": {"notes": ["Through its 11 O, Ba shares faces with 4 Ba, 3 Bi and 3 Np, edges with 2 Ba, 1 Bi and 1 Np, and corners with 10 Ba. Through its 6 O, Bi shares faces with 6 Ba, edges with 2 Ba, and corners with 6 Np. Through its 6 O, Np shares faces with 6 Ba, edges with 2 Ba, and corners with 6 Bi.", "The formation energy is relative to bcc Ba, rhombohedral Bi, α-Np and O₂ molecules."]}, "run_times": {"relaxation_and_ground_state": ["r²SCAN single point, 7 runs: from 8 s (10 atoms, 4×4×4 k-mesh, light settings) to 70 s (20 atoms, 32 k-points, spin-polarised, light settings) on 4 vCPUs (Intel Xeon), summing to 4.7 min.", "r²SCAN single point, 10 runs (spin-polarised): from 18 s to 62 s (both of those: 20 atoms, 32 k-points, light settings) on 16 vCPUs, summing to 4.9 min.", "r²SCAN relaxation (10 atoms, 5×5×5 k-mesh, spin-polarised, 6 steps): 46 s on 16 vCPUs (Intel Xeon).", "r²SCAN single point with band energies, 3 runs (20 atoms, spin-polarised): from 11 s (24 k-points, bands at 11 k-points) to 59 s (108 k-points, bands at 77 k-points) on 16 vCPUs, summing to 1.8 min.", "r²SCAN+SOC single point with band energies, 2 runs (20 atoms, 24 k-points): 2.5 min (bands at 11 k-points) and 20 min (with a search for the band edges over many further k-points) on 16 vCPUs (Intel Xeon).", "Together these used 8.4 vCPU-hours."]}}